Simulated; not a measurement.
{"formula": "BaCa2MnCl8", "space_group": "P2/m", "property": "effective masses", "method": {"name": "r²SCAN+U+rVV10 without spin–orbit coupling or phonons, as the bare bands' conductivity masses, averaged over each edge's carriers at 300 K", "program": "The DFT code and BoltzTraP2 26.3.1"}, "notes": ["A carrier's mass is the harmonic mean over directions.", "The distance to the next band is the least at one k-point, among the states within 0.1 eV of the edge.", "A density-of-states mass is that of one band with both spins which would hold as many carriers.", "The moments are held in their order, which a real crystal may have lost at 300 K. Another order, even of nearly the same energy, can halve or double a heavy mass.", "These masses can depend strongly on the U, and with the same U two codes differed by a quarter in one of our tests. Real carriers in such a crystal may hop as small polarons, which are left out.", "Coordinates of k are in the reciprocal axes of the conventional cell.", "The remaining notes are on the crystal's structure and ground state.", "In our tests on five chlorides and bromides, the gap in r²SCAN with a U was up to 1.5 eV too narrow.", "r²SCAN+U+rVV10 can choose the wrong magnetic order, or give one to a crystal that really has none."], "caution": "Some of these results are doubtful; see the notes after them.", "values": {"electron_mass_mₑ": 3.1, "electron_masses_by_direction_mₑ": {"along b": 1.5, "at 18° from [101]": 4.9, "at 17° from [10−1]": 11}, "electron_density_of_states_mass_mₑ": 2.2, "effective_density_of_conduction_states_at_300_K_per_cm3": 8e+19, "conduction_bottom_at": "Γ", "distance_to_the_next_conduction_band_of_its_spin_eV": 0.08, "distance_to_the_conduction_bottom_of_the_other_spin_eV": 0.03, "hole_mass_mₑ": 3.6, "hole_masses_by_direction_mₑ": {"at 5° from [101]": 1.5, "along b": 7.4, "at 3° from [10−1]": 28}, "hole_density_of_states_mass_mₑ": 2.9, "effective_density_of_valence_states_at_300_K_per_cm3": 1.2e+20, "valence_top_at": "zone-boundary point k = (0, 0.5, 0)", "distance_to_the_next_valence_band_of_its_spin_eV": 0.16, "distance_to_the_valence_top_of_the_other_spin_eV": 0.6}, "structure": {"cell": {"a": 6.24, "b": 8.432, "c": 6.401, "beta": 90.92}, "sites": [["Ba", "1a", 0, 0, 0], ["Ca", "2l", 0.5, 0.2647, 0.5], ["Mn", "1b", 0, 0.5, 0], ["Cl", "2m", 0.2686, 0, 0.6163], ["Cl", "2n", 0.2496, 0.5, 0.6692], ["Cl", "4o", 0.2424, 0.2886, 0.1539]], "relaxed_in": "r²SCAN+U+rVV10 (U = 1.7 eV on Mn)", "starting_structure": "a calculated one from the Alexandria database"}, "ground_state": {"method": "r²SCAN+U+rVV10", "program": "dft", "energy_above_hull_meV_per_atom": 68, "magnetic_order": "ferromagnetic", "kind_of_order_is_decided_in_this_method": false}, "notes_on_the_results": {"notes": ["The remaining notes are on the crystal's structure and ground state.", "The magnetic order is undecided, since the lowest states are too close to rank with confidence.", "The gap depends on the order: in r²SCAN+U+rVV10 and on the same k-points, another state, with opposed spins and no net moment, has a gap that is 0.15 eV wider."], "on_the_method": {"known_error": "We have no test on magnets or on bands as narrow as its electrons' and holes', whose masses depend strongly on the functional and the U, and whose real carriers often hop as small polarons."}}, "run_times": {"this_property": ["r²SCAN+U+rVV10 single point with band energies, 5 runs (12 atoms, 108 k-points, spin-polarised): from 28 s (bands at 287 k-points) to 43 s (bands at 320 k-points) on 16 vCPUs (Intel Xeon), summing to 2.9 min.", "BoltzTraP2, band interpolation and Boltzmann transport (12 atoms, 7 bands, 553 irreducible k-points): 6 s on 4 vCPUs (Intel Xeon).", "Together these used 47 vCPU-minutes."]}}